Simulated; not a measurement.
{"formula": "Sr2MgAg", "space_group": "P4/mmm", "property": "optical response and colour of a metal", "method": {"name": "r²SCAN", "program": "dft", "known_error": "In our tests on 21 metals, its reflectance near 633 nm missed the measured one by 4 percentage points in the median, but by 19 to 28 in copper, TiN and AuAl₂, and in an earlier test by 38 in VN."}, "notes": ["The spectrum is that of independent particles, without local fields or spin–orbit coupling. The free electrons' damping isn't calculated, but taken as 0.1 eV. The transitions between bands are smeared by 0.1 eV, and their lifetimes, which would smooth peaks and dips, are left out.", "A reflectance is a flat surface's at normal incidence, and the colour is that of its mirror reflection in daylight. They and ε are means over polarisations. The film is free-standing and has that mean ε, and the sunlight is AM1.5G. The sphere is far smaller than the wavelength, and a value for a range is a mean over photon energy. The dip is the lowest clear local minimum from 390 to 750 nm, and its place is only rough.", "r²SCAN puts the filled d bands of Ag too high, so any transitions from them begin too low, in a true metal by some tenths of an eV.", "The lowest plasmon is taken as the first energy at which ε₁ rises through zero with an ε₂ under 2, or under 5 if that zero is sharp. The strongest peak of energy loss can lie far higher."], "structure": {"cell": {"a": 3.971, "c": 8.391}, "sites": [["Sr", "2g", 0, 0, 0.2723], ["Mg", "1c", 0.5, 0.5, 0], ["Ag", "1d", 0.5, 0.5, 0.5]], "relaxed_in": "r²SCAN", "starting_structure": "a calculated one from the Alexandria database"}, "values": {"unscreened_plasma_energy_of_free_electrons_eV": 4.68, "least_unscreened_plasma_energy_over_polarisations_eV": 4.48, "polarisation_of_plasmon_and_onset": "none, as they are those of the mean ε", "lowest_plasmon_eV": 7.0, "interband_onset_eV": null, "reflectance_percent": {"450 nm": 59, "550 nm": 49, "633 nm": 41, "650 nm": 41}, "permittivity_at_633_nm": {"ε1": -0.21, "ε2": 8.8}, "dip_in_reflectance": {"wavelength_nm": 660, "reflectance_percent": 41}, "interband_ε2": {"0.5 eV": 56, "0.75 eV": 25, "1 eV": 8.7, "1.25 eV": 4.5, "1.5 eV": 3.8, "2 eV": 9.2, "3 eV": 5.1, "5 eV": 2.6}, "plasmonic_quality_−ε1/ε2_at_633_nm": 0.02, "colour_CIELAB": {"L*": 75, "a*": -3, "b*": -10, "C*": 10}, "sunlight_absorbed_by_an_opaque_piece_percent": 35, "daylight_through_a_10_nm_film_percent": 38, "width_of_hyperbolic_range_eV": 0.0, "absorption_of_a_small_sphere_in_water_um2_per_um3": {"400 to 700 nm": 32, "700 to 1350 nm": 12}, "mean_interband_ε2_from_800_to_2500_nm": 17}, "ground_state": {"method": "r²SCAN", "program": "dft", "energy_above_hull_meV_per_atom": 64, "magnetic_order": "none"}, "notes_on_the_results": {"notes": ["The free electrons' plasma energy is 4.68 eV (4.8 across c and 4.5 along c). With the transitions between bands, the lowest plasmon lies at 7.00 eV, where the mean ε₁ rises through zero and ε₂, with the free electrons' part, is 1.4. By axis, the lowest plasmons are: 6.90 eV (a zero at 1.85 eV is too damped) across c and none under 8 eV along c.", "Up to 8 eV, the mean ε₂ of the transitions between bands has local peaks of 11 at 2.3 eV, 3.2 at 4.4 eV and 1.7 at 7.5 eV. It is already over 1 at 0.3 eV, the lowest energy that is looked at, so no onset is given. A clear window, in which it stays under 1 just above the plasmon, is looked for only where the plasmon lies under 5 eV.", "At 633 nm, by axis, ε is 0.57 + 9.7i across c and −1.8 + 7.1i along c. Depending on the polarisation, it reflects 41% across c and 43% along c, a contrast of 2 points.", "Between 0.5 and 5 eV, a small sphere of it in water absorbs with its most prominent peak at 3.64 eV, where its cross-section for each volume is 160 μm² per μm³ and ε is −3.4 + 1.9i for the polarisation that absorbs most. The sphere's plasmon needs ε₁ near −3.5 and a small ε₂.", "From 6.90 eV to 7.15 eV, ε₁ is negative for one polarisation and positive for another, and that is the widest of several such stretches. But to count as hyperbolic it has to be larger in size than ε₂ in both, and no such range is 0.05 eV wide. Within that stretch it comes nearest at 7.00 eV, where ε is 0.08 + 1.5i across c and −0.15 + 1.3i along c."]}, "run_times": {"this_property": ["r²SCAN single point with independent-particle optics (4 atoms, 432 k-points, 72 bands, k·p interpolation between the k-points): 42 s on 4 vCPUs (Intel Xeon)."]}}